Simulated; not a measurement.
{"formula": "LiSiB6", "space_group": "Cmce", "property": "effective masses", "method": {"name": "r²SCAN without spin–orbit coupling or phonons, as the bare bands' conductivity masses, averaged over each edge's carriers at 300 K", "program": "The DFT code and BoltzTraP2 26.3.1", "known_error": "In our tests against HSE06 with spin–orbit coupling, r²SCAN's mean masses were 8% off for the electrons of 12 semiconductors and 13% off for the holes of nine, which were mostly too light."}, "notes": ["A carrier's mass is the harmonic mean over directions.", "The distance to the next band is the least at one k-point, among the states within 0.1 eV of the edge.", "Coordinates of k are in the reciprocal axes of the conventional cell.", "The remaining notes are on the crystal's structure and ground state.", "The gap in r²SCAN is typically 20 to 30% too narrow, by our tests."], "structure": {"cell": {"a": 6.102, "b": 10.983, "c": 8.411}, "sites": [["Li", "8f", 0, 0.1738, 0.1603], ["Si", "8f", 0, 0.1658, 0.8798], ["B", "8f", 0, 0.1007, 0.6506], ["B", "8f", 0, 0.152, 0.4439], ["B", "16g", 0.1591, 0.0393, 0.3344], ["B", "16g", 0.2344, 0.0793, 0.5315]], "relaxed_in": "r²SCAN", "starting_structure": "a calculated one from the Materials Project"}, "values": {"electron_mass_mₑ": 0.59, "electron_masses_by_direction_mₑ": {"along a": 0.47, "along b": 0.62, "along c": 0.77}, "electron_density_of_states_mass_mₑ": 0.93, "effective_density_of_conduction_states_at_300_K_per_cm3": 2.2e+19, "conduction_bottom_at": "near k = (0.17, 1, 0)", "distance_to_the_next_conduction_band_eV": 0.96, "hole_mass_mₑ": 1.4, "hole_masses_by_direction_mₑ": {"along a": 0.77, "along b": 1.5, "along c": 5.7}, "hole_density_of_states_mass_mₑ": 3.0, "effective_density_of_valence_states_at_300_K_per_cm3": 1.3e+20, "valence_top_at": "near k = (0.03, 0.25, 0.04)", "distance_to_the_next_valence_band_eV": 0.0}, "ground_state": {"method": "r²SCAN", "program": "dft", "energy_above_hull_meV_per_atom": 0, "magnetic_order": "none"}, "run_times": {"this_property": ["r²SCAN single point with band energies, 6 runs (32 atoms, 45 k-points): from 8 s (bands at 45 k-points) to 15 s (bands at 252 k-points) on 16 vCPUs (AMD EPYC), summing to 79 s.", "r²SCAN single point with band energies (32 atoms, 45 k-points, bands at 2 k-points): 7 s on 4 vCPUs (AMD EPYC).", "BoltzTraP2, band interpolation and Boltzmann transport (32 atoms, 6 bands, 580 irreducible k-points): 17 s on 4 vCPUs (Intel Xeon).", "Together these used 23 vCPU-minutes."]}}